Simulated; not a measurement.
{"formula": "La4RhSi", "space_group": "C2/c", "property": "Bader charges", "method": {"name": "r²SCAN, with Bader's analysis of the density", "program": "our DFT code", "known_error": "In our tests on over 100 crystals, our DFT code's and VASP's mean charges of an element differed by 0.01 e in the median, and by about 0.3 e at most, in perchlorates, where our DFT code's match a calculation with all the electrons."}, "notes": ["Sites are numbered by element in the order of the structure's list, and are given only where an element's atoms differ by 0.05 e or more.", "A Bader charge is not an oxidation state: in a salt it's usually smaller, and in an alloy it also counts how the atoms share the space.", "Our own script averages the atoms' charges, and gives any maximum of the density on a bond between two like atoms of a non-metal or metalloid to those atoms.", "Electrons between the atoms, as in an electride, count as an atom's unless the density has a maximum there."], "structure": {"cell": {"a": 8.951, "b": 14.278, "c": 6.276, "beta": 119.73}, "sites": [["La", "8f", 0.121, 0.1927, 0.0778], ["La", "8f", 0.215, 0.4348, 0.3205], ["Rh", "4e", 0, 0.0063, 0.25], ["Si", "4e", 0, 0.6212, 0.25]], "relaxed_in": "r²SCAN", "starting_structure": "a calculated one from the Alexandria database"}, "values": {"mean_charges_e": {"La": 0.86, "Rh": -1.55, "Si": -1.89}, "charges_of_unlike_sites_e": {"La1": 0.74, "La2": 0.98}, "mean_basin_volumes_Å3": {"La": 28.6, "Rh": 25.9, "Si": 33.9}}, "ground_state": {"method": "r²SCAN", "program": "our DFT code", "energy_above_hull_meV_per_atom": 70, "magnetic_order": "none"}, "run_times": {"this_property": ["Our DFT code, r²SCAN single point with Bader charges (12 atoms, 288 k-points): 18 s on 16 vCPUs (AMD EPYC)."]}}